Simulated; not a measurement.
{"material": "amorphous SiO₂/largely crystalline HfO₂ with an oxide layer of 75% Sc and 25% Ta", "family": "dipole layers between amorphous silica and largely crystalline hafnia", "design": {"dopant": "Ta", "codopant": "Sc", "share": 75}, "added_cations_1e14_per_cm2": {"Sc": 5.44, "Ta": 1.81}, "method": "Learned potentials made this structure. NEP89 quenched the two films, and PET-MAD relaxed them, and then, with every mass set to 25 u, melted the middle of the stack at 5000 K, held it at 3200 K for 4.5 ps, cooled it to 1400 K in 9 ps and then to 100 K, and relaxed it. r²SCAN at 500 eV (PAW, Γ point, dipole correction) then relaxed it for up to 12 steps, towards 0.12 eV/Å. Atoms tagged 0 stayed where the potentials put them, and those tagged 2 moved as one body. The undoped stacks' and crystalline oxides' values were calculated beforehand in the DFT code, with the same PAW files. A threshold shift is the vacuum step of a blank, which is the same stack with a layer of HfO₂, less this stack's.", "check_against_measurements": "This method missed its check: for six elements, differences between mean shifts were 0.32 V off, where 0.25 was allowed and predicting no change gives 0.44. That supports a large change's direction, and not its size. The other quantities are unchecked. Measured with Sc alone, in other stacks: −0.05 V for a whole film of its oxide, with fixed charge taken out (Adachi et al., ECS Transactions 11(4), 157, 2007).", "limits": "There is no silicon channel, gate metal or fixed charge, and the layer was put at the interface by hand. The potentials have no explicit long-range electrostatics. PET-MAD's energies favour large dipoles more than r²SCAN's do, so it probably exaggerates differences between layers. The slab's free faces can set its gap. The melt's height is fixed by an assumed volume for each oxide, which the added thickness mostly repeats.", "note": "This is one small glass. Its step scatters from glass to glass by 0.6 to 1.2 V, depending on the layer, so only the mean of many is a prediction. A state's shares are as the DFT code divides it among the atoms, and another division would give other shares.", "zero_of_the_shifts": "The blank only adds HfO₂ to HfO₂, which should shift nothing, yet its vacuum step lies 0.26 ± 0.05 V from that of the stack with no layer, for an unknown cause. So the zero of these shifts is unsure by about that much, and those from the blank were mostly more negative than the measured ones. This layer's mean shift is negative from the blank and positive from the stack with no layer, so the calculation doesn't show which way it moves a threshold.", "threshold_shift_of_all_cells_V": {"mean": -0.131, "standard_error": 0.081, "cells": 126, "mean_from_the_stack_with_no_layer": 0.129}, "r2SCAN": {"vacuum_step_hafnia_less_silica_eV": -1.601, "slab_gap_eV": 4.276, "highest_filled_state_shares": {"Si": 0.0, "O": 0.95, "Hf": 0.03, "Sc": 0.01, "Ta": 0.0}, "lowest_empty_state_shares": {"Si": 0.01, "O": 0.37, "Hf": 0.11, "Sc": 0.22, "Ta": 0.3}, "threshold_shift_V": -0.491, "largest_force_left_eV_per_angstrom": 0.112, "dopants": {"Sc": {"effective_coordination_number": 5.32, "oxygen_bond_angstrom": 2.101, "share_of_its_oxygens_on_Si": 0.25, "share_of_its_oxygens_on_Hf": 0.75}, "Ta": {"effective_coordination_number": 4.79, "oxygen_bond_angstrom": 1.938, "share_of_its_oxygens_on_Si": 0.27, "share_of_its_oxygens_on_Hf": 0.45}}, "Si_O_Si_bridges": 44, "oxygens_on_one_Si": 8, "O_O_bonds": 0}, "structure_from_the_learned_potentials": {"cell_angstrom": [10.5, 10.5, 29.0], "elements": "Si O Si Si Si O O O O Si O O Si O O O O O Si O O Si O O Si Si O Si O Si O O O O Si O O Si O Si O O O Si Si O Si Si Si O Si O O O Si O O O O O O O O Si O O O O O Si O O O Hf Hf Hf Hf Hf Hf O Hf O Hf O O O O O Hf Hf O O O O Hf O O O Hf O O O O O Hf O O O O Hf Hf Hf Hf O O O O O O O O Hf O Hf O O O Hf O O O O Hf O O O O Hf O Hf O O Hf O O O O Sc O O O Sc Sc Sc O O O Ta O Sc O Ta Sc O O O", "tags": "1111011000111011111000110010011000100100011110010011110001100100001101111212212111112121222112222111121212112122121122111121122111221122222212221111111111111111111111", "positions_angstrom": [[8.948, 8.528, 11.814], [9.167, 10.074, 12.141], [6.182, 7.452, 11.813], [2.662, 7.899, 9.434], [8.864, 7.868, 6.416], [9.336, 2.04, 12.643], [2.104, 7.674, 10.952], [5.533, 2.681, 6.753], [7.373, 4.471, 6.113], [2.384, 2.802, 8.969], [3.897, 3.395, 14.574], [9.263, 3.829, 10.392], [4.982, 4.634, 11.708], [10.433, 10.126, 8.644], [0.565, 8.786, 14.785], [8.812, 1.118, 9.972], [8.823, 8.388, 10.214], [3.09, 1.564, 9.722], [7.788, 7.447, 9.424], [9.747, 3.645, 5.464], [7.304, 3.575, 8.557], [9.928, 2.061, 5.844], [5.878, 5.913, 12.301], [9.136, 6.882, 16.094], [4.35, 5.27, 8.873], [6.373, 3.944, 7.264], [3.374, 9.372, 9.467], [0.784, 9.171, 7.632], [3.167, 4.187, 8.754], [1.016, 6.824, 11.814], [0.603, 5.638, 10.786], [6.188, 0.344, 5.734], [8.029, 0.079, 7.58], [1.421, 7.861, 8.318], [0.301, 4.046, 10.895], [2.064, 2.247, 7.506], [4.922, 0.519, 8.087], [5.526, 1.445, 11.949], [10.311, 8.581, 6.495], [8.949, 4.845, 6.246], [3.718, 6.763, 8.953], [1.42, 6.311, 13.312], [9.642, 1.735, 15.628], [8.533, 4.488, 9.118], [4.1, 0.323, 9.46], [1.906, 10.106, 6.949], [2.13, 1.106, 6.372], [8.618, 1.008, 11.619], [5.07, 1.144, 6.587], [5.334, 5.141, 7.605], [4.762, 9.562, 13.529], [5.039, 8.498, 12.337], [5.148, 0.558, 10.652], [7.99, 5.883, 9.688], [7.746, 10.481, 5.974], [3.649, 1.097, 5.789], [9.071, 6.394, 5.741], [5.238, 4.847, 10.13], [4.578, 0.699, 13.134], [9.815, 1.931, 7.474], [0.899, 1.515, 5.374], [1.567, 2.358, 14.437], [9.45, 4.824, 7.803], [9.256, 0.728, 8.412], [8.181, 7.773, 7.901], [7.981, 8.925, 5.534], [3.461, 4.83, 12.106], [7.078, 1.094, 12.1], [8.751, 1.072, 5.257], [2.111, 9.046, 15.299], [6.342, 7.694, 10.186], [1.086, 3.148, 9.82], [8.971, 8.877, 19.865], [7.154, 9.087, 23.314], [3.879, 4.687, 16.188], [8.904, 6.502, 22.215], [5.402, 1.251, 22.212], [3.667, 4.952, 19.687], [5.402, 6.5, 22.216], [3.702, 5.874, 17.911], [7.096, 4.743, 19.498], [3.583, 0.901, 18.413], [8.936, 2.255, 18.355], [0.274, 6.188, 18.041], [1.901, 10.382, 23.683], [5.588, 0.992, 20.001], [0.157, 5.094, 21.736], [0.154, 3.352, 18.066], [0.154, 9.089, 23.315], [1.902, 6.501, 22.219], [0.15, 10.343, 21.731], [3.488, 2.912, 17.123], [5.267, 0.862, 16.31], [3.651, 10.338, 21.728], [0.153, 3.837, 23.317], [7.154, 2.364, 21.925], [1.901, 2.687, 23.74], [1.683, 1.034, 20.092], [0.51, 6.501, 15.23], [7.178, 3.224, 17.987], [7.234, 6.099, 17.986], [8.904, 7.938, 23.742], [8.961, 6.2, 19.967], [5.402, 10.379, 23.685], [7.225, 10.007, 19.665], [0.154, 7.62, 21.924], [5.874, 7.939, 16.297], [1.942, 6.204, 20.058], [8.901, 10.38, 23.689], [3.687, 9.877, 19.666], [8.904, 1.252, 22.214], [3.653, 9.087, 23.313], [0.144, 10.024, 19.604], [1.903, 7.941, 23.743], [2.083, 3.671, 19.609], [6.05, 9.632, 14.468], [7.155, 10.337, 21.729], [3.652, 7.613, 21.927], [8.886, 1.0, 19.996], [8.882, 3.706, 19.787], [5.507, 8.923, 19.91], [5.44, 1.928, 18.185], [0.152, 2.371, 21.922], [1.85, 2.096, 18.393], [2.016, 0.034, 15.986], [7.154, 7.614, 21.926], [8.9, 5.129, 23.686], [9.044, 7.42, 18.269], [7.187, 0.685, 17.932], [2.134, 7.656, 16.182], [5.403, 2.687, 23.739], [3.649, 5.086, 21.733], [0.2, 4.853, 19.55], [5.433, 6.152, 20.052], [7.15, 5.088, 21.731], [3.652, 2.364, 21.925], [5.401, 5.128, 23.689], [3.652, 3.836, 23.316], [8.904, 2.688, 23.742], [1.9, 1.253, 22.211], [1.842, 8.951, 19.781], [5.403, 7.938, 23.739], [7.153, 3.835, 23.314], [1.903, 5.13, 23.696], [5.706, 5.136, 15.715], [5.393, 3.058, 11.996], [3.358, 9.167, 14.251], [3.493, 1.627, 15.26], [8.338, 9.845, 15.805], [0.122, 0.852, 17.994], [0.028, 8.813, 17.813], [10.276, 10.277, 16.15], [5.449, 7.506, 18.393], [2.294, 4.294, 13.559], [3.747, 8.524, 18.178], [0.718, 3.647, 12.392], [7.271, 8.705, 18.037], [10.257, 2.769, 14.183], [5.197, 3.662, 19.372], [1.973, 7.509, 18.282], [10.103, 4.565, 14.703], [6.601, 9.796, 16.306], [7.101, 6.405, 15.931], [10.235, 7.703, 12.252], [2.093, 5.189, 15.477], [7.615, 7.868, 12.497]]}, "structure_after_r2SCAN": {"cell_angstrom": [10.5, 10.5, 29.0], "elements": "Si O Si Si Si O O O O Si O O Si O O O O O Si O O Si O O Si Si O Si O Si O O O O Si O O Si O Si O O O Si Si O Si Si Si O Si O O O Si O O O O O O O O Si O O O O O Si O O O Hf Hf Hf Hf Hf Hf O Hf O Hf O O O O O Hf Hf O O O O Hf O O O Hf O O O O O Hf O O O O Hf Hf Hf Hf O O O O O O O O Hf O Hf O O O Hf O O O O Hf O O O O Hf O Hf O O Hf O O O O Sc O O O Sc Sc Sc O O O Ta O Sc O Ta Sc O O O", "tags": "1111011000111011111000110010011000100100011110010011110001100100001101111212212111112121222112222111121212112122121122111121122111221122222212221111111111111111111111", "positions_angstrom": [[9.082, 8.425, 11.802], [9.26, 9.981, 12.089], [6.306, 7.398, 11.735], [2.672, 7.907, 9.419], [8.864, 7.868, 6.416], [9.474, 1.907, 12.713], [2.145, 7.662, 10.939], [5.533, 2.681, 6.753], [7.373, 4.471, 6.113], [2.384, 2.802, 8.969], [4.154, 3.261, 14.317], [9.279, 3.795, 10.402], [5.077, 4.606, 11.637], [10.433, 10.126, 8.644], [1.018, 8.751, 14.652], [8.882, 1.116, 9.979], [9.01, 8.246, 10.203], [3.11, 1.574, 9.73], [7.896, 7.399, 9.417], [9.747, 3.645, 5.464], [7.304, 3.575, 8.557], [9.928, 2.061, 5.844], [5.92, 5.896, 12.254], [9.527, 6.869, 15.871], [4.35, 5.27, 8.873], [6.373, 3.944, 7.264], [3.38, 9.384, 9.472], [0.784, 9.171, 7.632], [3.167, 4.187, 8.754], [1.11, 6.768, 11.81], [0.642, 5.606, 10.778], [6.188, 0.344, 5.734], [8.029, 0.079, 7.58], [1.421, 7.861, 8.318], [0.32, 4.02, 10.892], [2.064, 2.247, 7.506], [4.922, 0.519, 8.087], [5.682, 1.458, 11.873], [10.311, 8.581, 6.495], [8.949, 4.845, 6.246], [3.718, 6.763, 8.953], [1.626, 6.214, 13.249], [9.832, 1.782, 15.75], [8.553, 4.452, 9.119], [4.114, 0.331, 9.462], [1.906, 10.106, 6.949], [2.13, 1.106, 6.372], [8.749, 0.944, 11.624], [5.07, 1.144, 6.587], [5.334, 5.141, 7.605], [5.12, 9.55, 13.399], [5.217, 8.517, 12.176], [5.203, 0.574, 10.619], [8.032, 5.84, 9.708], [7.746, 10.481, 5.974], [3.649, 1.097, 5.789], [9.071, 6.394, 5.741], [5.31, 4.858, 10.072], [4.81, 0.692, 13.105], [9.815, 1.931, 7.474], [0.899, 1.515, 5.374], [1.732, 2.248, 14.386], [9.45, 4.824, 7.803], [9.256, 0.728, 8.412], [8.181, 7.773, 7.901], [7.981, 8.925, 5.534], [3.536, 4.713, 11.973], [7.204, 1.052, 12.046], [8.751, 1.072, 5.257], [2.547, 8.989, 15.189], [6.455, 7.695, 10.128], [1.082, 3.118, 9.814], [9.498, 8.74, 19.604], [7.732, 8.932, 22.998], [4.358, 4.571, 15.891], [9.482, 6.348, 21.899], [5.98, 1.096, 21.896], [4.242, 4.788, 19.387], [5.98, 6.346, 21.9], [4.259, 5.763, 17.629], [7.654, 4.596, 19.184], [4.152, 0.778, 18.12], [9.508, 2.154, 17.951], [0.814, 6.094, 17.65], [2.479, 10.227, 23.368], [6.156, 0.865, 19.704], [0.735, 4.94, 21.42], [0.759, 3.252, 17.755], [0.731, 8.935, 22.999], [2.48, 6.346, 21.904], [0.728, 10.189, 21.415], [4.044, 2.82, 16.878], [5.76, 0.764, 16.021], [4.229, 10.184, 21.412], [0.731, 3.683, 23.001], [7.732, 2.209, 21.609], [2.478, 2.533, 23.424], [2.28, 0.863, 19.794], [0.918, 6.442, 15.21], [7.713, 3.109, 17.682], [7.735, 5.976, 17.69], [9.482, 7.784, 23.426], [9.54, 6.069, 19.653], [5.98, 10.225, 23.369], [7.776, 9.896, 19.356], [0.732, 7.465, 21.609], [6.395, 7.832, 15.989], [2.498, 6.055, 19.743], [9.479, 10.226, 23.373], [4.227, 9.755, 19.361], [9.482, 1.097, 21.898], [4.231, 8.932, 22.997], [0.668, 9.899, 19.307], [2.481, 7.786, 23.427], [2.647, 3.529, 19.336], [6.501, 9.585, 14.178], [7.733, 10.182, 21.413], [4.23, 7.459, 21.611], [9.439, 0.87, 19.656], [9.461, 3.604, 19.418], [6.061, 8.799, 19.606], [5.998, 1.811, 17.89], [0.73, 2.217, 21.606], [2.417, 1.961, 18.12], [2.467, -0.017, 15.857], [7.732, 7.459, 21.61], [9.478, 4.975, 23.37], [9.522, 7.317, 17.992], [7.698, 0.553, 17.601], [2.605, 7.576, 16.004], [5.981, 2.533, 23.423], [4.227, 4.932, 21.417], [0.76, 4.732, 19.204], [5.988, 6.016, 19.754], [7.728, 4.933, 21.415], [4.23, 2.21, 21.609], [5.979, 4.974, 23.373], [4.23, 3.681, 23.0], [9.482, 2.534, 23.426], [2.478, 1.098, 21.895], [2.372, 8.809, 19.45], [5.981, 7.784, 23.424], [7.731, 3.681, 22.998], [2.481, 4.976, 23.38], [6.192, 4.961, 15.38], [5.588, 3.063, 11.902], [3.807, 9.098, 14.2], [3.93, 1.491, 15.068], [8.823, 9.758, 15.428], [0.696, 0.754, 17.738], [0.446, 8.754, 17.502], [10.716, 10.186, 15.966], [5.997, 7.378, 18.111], [2.442, 4.177, 13.476], [4.307, 8.412, 17.876], [0.761, 3.605, 12.378], [7.812, 8.595, 17.727], [10.446, 2.717, 14.199], [5.765, 3.517, 19.104], [2.588, 7.335, 18.047], [10.419, 4.502, 14.73], [7.118, 9.702, 16.002], [7.559, 6.276, 15.617], [10.346, 7.623, 12.339], [2.521, 5.098, 15.331], [7.748, 7.723, 12.443]]}, "run_times": ["melt and quench of 2 cells with the learned potential PET-MAD, 64 runs (166 atoms): 2,144 to 5,477 s each on 4 vCPUs (AMD EPYC, Intel Xeon).", "r²SCAN relaxation, 127 runs (166 atoms): 121 to 1,001 s each on 16 vCPUs (AMD EPYC, Intel Xeon).", "HSE06 single point, 4 runs (166 atoms): 422 to 528 s each on 16 vCPUs (AMD EPYC)."]}